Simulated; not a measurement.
{"formula": "BaMnO3", "space_group": "P6_3/mmc", "property": "infrared spectrum", "method": {"name": "r²SCAN+U (U = 1.7 eV on Mn), from the harmonic vibrations at Γ and the Born charges, with those charges from Berry phases, and with the electronic permittivity in HSE06", "program": "dft", "known_error": "In our tests of r²SCAN on 200 measured infrared and Raman lines of 41 crystals, half of the frequencies were within 1.6% and nine in ten within 7%, soft ones worst, but no intensity was compared with a measurement; none of those tests was on a magnet."}, "notes": ["In our tests HSE06's electronic permittivity was 5% below the measured one in MnO, and 7 to 25% below PBEsol+U's in four oxides.", "Only a few kinds of bond are examined in naming a mode's motion, so it may also stretch others.", "The lines are at their harmonic, transverse frequencies. Stability away from Γ wasn't calculated. Intensities are areas, averaged over directions and for a mole of the formula as it's written. A relative one has the largest as 100, and is null where symmetry forbids the line. Brackets give the direction of the field that is absorbed. Only the main shares of the kinetic energy are given.", "The remaining notes are on the crystal's structure and ground state.", "In our tests on oxides, the gap in r²SCAN with a U missed measured ones by 0.5 eV on average, and was about as often too wide as too narrow.", "r²SCAN+U can choose the wrong magnetic order, or give one to a crystal that really has none."], "structure": {"cell": {"a": 5.682, "c": 18.809}, "sites": [["Ba", "2a", 0, 0, 0], ["Ba", "2b", 0, 0, 0.25], ["Ba", "4f", "1/3", "2/3", 0.1278], ["Mn", "4f", "1/3", "2/3", 0.5531], ["Mn", "4f", "1/3", "2/3", 0.6849], ["O", "6g", 0.5, 0, 0], ["O", "6h", 0.5178, 0.0356, 0.25], ["O", "12k", 0.1866, 0.3732, 0.6205]], "relaxed_in": "r²SCAN+U (U = 1.7 eV on Mn)", "starting_structure": "a measured one from the Crystallography Open Database"}, "values": {"infrared_active_lines": 21, "strongest_line_cm-1": 355, "its_intensity_km_per_mol": 1542, "total_intensity_km_per_mol": 4949, "highest_polar_longitudinal_frequency_cm-1": 729, "lines": [{"frequency_cm-1": 32, "symmetry": "E2u", "relative_intensity": null, "raman_active": false, "kinetic_energy": "Ba 51%, O 26%, Mn 23%"}, {"frequency_cm-1": 53, "symmetry": "A2u (∥ c)", "relative_intensity": 3, "raman_active": false, "kinetic_energy": "Ba 81%"}, {"frequency_cm-1": 53, "symmetry": "E2g", "relative_intensity": null, "raman_active": true, "kinetic_energy": "Ba 70%, Mn 16%"}, {"frequency_cm-1": 58, "symmetry": "B1g", "relative_intensity": null, "raman_active": false, "kinetic_energy": "Ba 99%"}, {"frequency_cm-1": 74, "symmetry": "B2u", "relative_intensity": null, "raman_active": false, "kinetic_energy": "Ba 97%"}, {"frequency_cm-1": 74, "symmetry": "E1u (⊥ c)", "relative_intensity": 0, "raman_active": false, "kinetic_energy": "Ba 61%, O 26%"}, {"frequency_cm-1": 85, "symmetry": "A2u (∥ c)", "relative_intensity": 0, "raman_active": false, "kinetic_energy": "Ba 91%"}, {"frequency_cm-1": 97, "symmetry": "B1g", "relative_intensity": null, "raman_active": false, "kinetic_energy": "Ba 99%"}, {"frequency_cm-1": 98, "symmetry": "E1g", "relative_intensity": null, "raman_active": true, "kinetic_energy": "Ba 91%"}, {"frequency_cm-1": 98, "symmetry": "B2u", "relative_intensity": null, "raman_active": false, "kinetic_energy": "Ba 97%"}, {"frequency_cm-1": 101, "symmetry": "A1g", "relative_intensity": null, "raman_active": true, "kinetic_energy": "Ba 99%"}, {"frequency_cm-1": 109, "symmetry": "A2u (∥ c)", "relative_intensity": 4, "raman_active": false, "kinetic_energy": "Ba 70%, Mn 16%"}, {"frequency_cm-1": 113, "symmetry": "E2u", "relative_intensity": null, "raman_active": false, "kinetic_energy": "Ba 91%"}, {"frequency_cm-1": 115, "symmetry": "E2g", "relative_intensity": null, "raman_active": true, "kinetic_energy": "Ba 99%"}, {"frequency_cm-1": 120, "symmetry": "E1u (⊥ c)", "relative_intensity": 0, "raman_active": false, "kinetic_energy": "Ba 97%"}, {"frequency_cm-1": 146, "symmetry": "E2u", "relative_intensity": null, "raman_active": false, "kinetic_energy": "Ba 50%, O 34%, Mn 17%"}, {"frequency_cm-1": 147, "symmetry": "E1u (⊥ c)", "relative_intensity": 2, "raman_active": false, "kinetic_energy": "O 44%, Ba 43%"}, {"frequency_cm-1": 151, "symmetry": "E1u (⊥ c)", "relative_intensity": 23, "raman_active": false, "kinetic_energy": "Ba 41%, O 30%, Mn 29%"}, {"frequency_cm-1": 157, "symmetry": "B1u", "relative_intensity": null, "raman_active": false, "kinetic_energy": "O 100%"}, {"frequency_cm-1": 159, "symmetry": "E2g", "relative_intensity": null, "raman_active": true, "kinetic_energy": "O 36%, Mn 34%, Ba 30%"}, {"frequency_cm-1": 167, "symmetry": "B1g", "relative_intensity": null, "raman_active": false, "kinetic_energy": "Mn 66%, O 34%"}, {"frequency_cm-1": 181, "symmetry": "A1u", "relative_intensity": null, "raman_active": false, "kinetic_energy": "O 100%"}, {"frequency_cm-1": 185, "symmetry": "E2u", "relative_intensity": null, "raman_active": false, "kinetic_energy": "O 69%, Mn 24%"}, {"frequency_cm-1": 189, "symmetry": "A2g", "relative_intensity": null, "raman_active": false, "kinetic_energy": "O 100%"}, {"frequency_cm-1": 196, "symmetry": "B2u", "relative_intensity": null, "raman_active": false, "kinetic_energy": "Mn 61%, O 34%"}, {"frequency_cm-1": 199, "symmetry": "E1g", "relative_intensity": null, "raman_active": true, "kinetic_energy": "Mn 46%, O 45%"}, {"frequency_cm-1": 225, "symmetry": "B1u", "relative_intensity": null, "raman_active": false, "kinetic_energy": "O 100%"}, {"frequency_cm-1": 245, "symmetry": "E1u (⊥ c)", "relative_intensity": 5, "raman_active": false, "kinetic_energy": "O 71%, Mn 29%"}, {"frequency_cm-1": 249, "symmetry": "B2g", "relative_intensity": null, "raman_active": false, "kinetic_energy": "O 100%"}, {"frequency_cm-1": 262, "symmetry": "E2u", "relative_intensity": null, "raman_active": false, "kinetic_energy": "Mn 75%, O 24%"}, {"frequency_cm-1": 269, "symmetry": "A2g", "relative_intensity": null, "raman_active": false, "kinetic_energy": "O 100%"}, {"frequency_cm-1": 272, "symmetry": "E2g", "relative_intensity": null, "raman_active": true, "kinetic_energy": "O 54%, Mn 45%"}, {"frequency_cm-1": 288, "symmetry": "A1u", "relative_intensity": null, "raman_active": false, "kinetic_energy": "O 100%"}, {"frequency_cm-1": 290, "symmetry": "A1g", "relative_intensity": null, "raman_active": true, "kinetic_energy": "Mn 70%, O 30%"}, {"frequency_cm-1": 294, "symmetry": "B1u", "relative_intensity": null, "raman_active": false, "kinetic_energy": "O 100%"}, {"frequency_cm-1": 301, "symmetry": "E1g", "relative_intensity": null, "raman_active": true, "kinetic_energy": "Mn 90%"}, {"frequency_cm-1": 321, "symmetry": "A2u (∥ c)", "relative_intensity": 0, "raman_active": false, "kinetic_energy": "O 52%, Mn 48%"}, {"frequency_cm-1": 332, "symmetry": "E1u (⊥ c)", "relative_intensity": 17, "raman_active": false, "kinetic_energy": "O 70%, Mn 30%"}, {"frequency_cm-1": 333, "symmetry": "E2u", "relative_intensity": null, "raman_active": false, "kinetic_energy": "O 90%"}, {"frequency_cm-1": 353, "symmetry": "E1u (⊥ c)", "relative_intensity": 4, "raman_active": false, "kinetic_energy": "O 89%"}, {"frequency_cm-1": 355, "symmetry": "A2u (∥ c)", "relative_intensity": 100, "raman_active": false, "kinetic_energy": "O 52%, Mn 48%", "motion": "stretches Mn–O"}, {"frequency_cm-1": 374, "symmetry": "B2u", "relative_intensity": null, "raman_active": false, "kinetic_energy": "O 88%"}, {"frequency_cm-1": 384, "symmetry": "E2g", "relative_intensity": null, "raman_active": true, "kinetic_energy": "O 54%, Mn 45%"}, {"frequency_cm-1": 395, "symmetry": "B1g", "relative_intensity": null, "raman_active": false, "kinetic_energy": "Mn 76%, O 23%"}, {"frequency_cm-1": 411, "symmetry": "E2u", "relative_intensity": null, "raman_active": false, "kinetic_energy": "O 77%, Mn 23%", "motion": "stretches Mn–O"}, {"frequency_cm-1": 412, "symmetry": "A2u (∥ c)", "relative_intensity": 45, "raman_active": false, "kinetic_energy": "O 80%, Mn 20%", "motion": "stretches Mn–O"}, {"frequency_cm-1": 415, "symmetry": "E1g", "relative_intensity": null, "raman_active": true, "kinetic_energy": "O 92%", "motion": "stretches Mn–O"}, {"frequency_cm-1": 419, "symmetry": "E2u", "relative_intensity": null, "raman_active": false, "kinetic_energy": "O 95%", "motion": "stretches Mn–O"}, {"frequency_cm-1": 424, "symmetry": "E1u (⊥ c)", "relative_intensity": 13, "raman_active": false, "kinetic_energy": "O 87%"}, {"frequency_cm-1": 425, "symmetry": "E2g", "relative_intensity": null, "raman_active": true, "kinetic_energy": "O 87%"}, {"frequency_cm-1": 427, "symmetry": "E1g", "relative_intensity": null, "raman_active": true, "kinetic_energy": "O 88%", "motion": "stretches Mn–O"}, {"frequency_cm-1": 434, "symmetry": "E2g", "relative_intensity": null, "raman_active": true, "kinetic_energy": "O 92%", "motion": "stretches Mn–O"}, {"frequency_cm-1": 434, "symmetry": "E1g", "relative_intensity": null, "raman_active": true, "kinetic_energy": "O 80%, Mn 20%"}, {"frequency_cm-1": 434, "symmetry": "E2u", "relative_intensity": null, "raman_active": false, "kinetic_energy": "O 96%"}, {"frequency_cm-1": 434, "symmetry": "E1u (⊥ c)", "relative_intensity": 0, "raman_active": false, "kinetic_energy": "O 99%"}, {"frequency_cm-1": 437, "symmetry": "B2u", "relative_intensity": null, "raman_active": false, "kinetic_energy": "Mn 65%, O 35%"}, {"frequency_cm-1": 451, "symmetry": "A1g", "relative_intensity": null, "raman_active": true, "kinetic_energy": "Mn 77%, O 23%"}, {"frequency_cm-1": 514, "symmetry": "E2u", "relative_intensity": null, "raman_active": false, "kinetic_energy": "O 95%", "motion": "stretches Mn–O"}, {"frequency_cm-1": 514, "symmetry": "E1u (⊥ c)", "relative_intensity": 46, "raman_active": false, "kinetic_energy": "O 97%", "motion": "stretches Mn–O"}, {"frequency_cm-1": 545, "symmetry": "E2g", "relative_intensity": null, "raman_active": true, "kinetic_energy": "O 97%", "motion": "stretches Mn–O"}, {"frequency_cm-1": 546, "symmetry": "E1u (⊥ c)", "relative_intensity": 1, "raman_active": false, "kinetic_energy": "O 99%", "motion": "stretches Mn–O"}, {"frequency_cm-1": 558, "symmetry": "E2u", "relative_intensity": null, "raman_active": false, "kinetic_energy": "O 88%", "motion": "stretches Mn–O"}, {"frequency_cm-1": 562, "symmetry": "E1g", "relative_intensity": null, "raman_active": true, "kinetic_energy": "O 80%, Mn 20%", "motion": "stretches Mn–O"}, {"frequency_cm-1": 576, "symmetry": "B1g", "relative_intensity": null, "raman_active": false, "kinetic_energy": "O 80%, Mn 20%", "motion": "stretches Mn–O"}, {"frequency_cm-1": 584, "symmetry": "A2u (∥ c)", "relative_intensity": 2, "raman_active": false, "kinetic_energy": "O 86%", "motion": "stretches Mn–O"}, {"frequency_cm-1": 586, "symmetry": "B2u", "relative_intensity": null, "raman_active": false, "kinetic_energy": "O 83%, Mn 16%", "motion": "stretches Mn–O"}, {"frequency_cm-1": 588, "symmetry": "E1u (⊥ c)", "relative_intensity": 47, "raman_active": false, "kinetic_energy": "O 65%, Mn 35%", "motion": "stretches Mn–O"}, {"frequency_cm-1": 589, "symmetry": "A1g", "relative_intensity": null, "raman_active": true, "kinetic_energy": "O 80%, Mn 19%", "motion": "stretches Mn–O"}, {"frequency_cm-1": 592, "symmetry": "E2g", "relative_intensity": null, "raman_active": true, "kinetic_energy": "O 63%, Mn 37%", "motion": "stretches Mn–O"}, {"frequency_cm-1": 618, "symmetry": "B1g", "relative_intensity": null, "raman_active": false, "kinetic_energy": "O 88%", "motion": "stretches Mn–O"}, {"frequency_cm-1": 637, "symmetry": "A2u (∥ c)", "relative_intensity": 4, "raman_active": false, "kinetic_energy": "O 93%", "motion": "stretches Mn–O"}, {"frequency_cm-1": 652, "symmetry": "B2u", "relative_intensity": null, "raman_active": false, "kinetic_energy": "O 88%", "motion": "stretches Mn–O"}, {"frequency_cm-1": 654, "symmetry": "A1g", "relative_intensity": null, "raman_active": true, "kinetic_energy": "O 84%, Mn 16%", "motion": "stretches Mn–O"}, {"frequency_cm-1": 667, "symmetry": "B2u", "relative_intensity": null, "raman_active": false, "kinetic_energy": "O 76%, Mn 23%", "motion": "stretches Mn–O"}, {"frequency_cm-1": 671, "symmetry": "B1g", "relative_intensity": null, "raman_active": false, "kinetic_energy": "O 74%, Mn 25%", "motion": "stretches Mn–O"}, {"frequency_cm-1": 674, "symmetry": "A1g", "relative_intensity": null, "raman_active": true, "kinetic_energy": "O 82%, Mn 18%", "motion": "stretches Mn–O"}, {"frequency_cm-1": 708, "symmetry": "A2u (∥ c)", "relative_intensity": 3, "raman_active": false, "kinetic_energy": "O 89%", "motion": "stretches Mn–O"}, {"frequency_cm-1": 725, "symmetry": "B2u", "relative_intensity": null, "raman_active": false, "kinetic_energy": "O 92%", "motion": "stretches Mn–O"}]}, "ground_state": {"method": "r²SCAN+U", "program": "dft", "energy_above_hull_meV_per_atom": 0, "magnetic_order": "antiferromagnetic"}, "notes_on_the_results": {"notes": ["By symmetry, the optical modes are 6A1g + 7E1g + 9E2g, seen in Raman spectra alone; 9A2u + 12E1u, seen in infrared spectra alone; and 2A1u + 2A2g + 7B1g + 3B1u + B2g + 9B2u + 11E2u, seen in neither.", "The Born charges, as means over directions and each element's atoms, are 2.97 for Ba, 4.04 for Mn and −2.34 for O. A line's dipole needn't follow from the mean Born charges, since their principal values run from 1.83 to 6.60 for Mn and from −5.44 to −1.28 for O."]}, "run_times": {"this_property": ["r²SCAN+U finite-difference Γ-point phonons with their ground state (40 atoms, 50 k-points, spin-polarised): 13 min on 16 vCPUs (AMD EPYC).", "r²SCAN+U single point with Berry-phase polarisation, 19 runs (40 atoms, 50 k-points, spin-polarised): 19 to 61 s each on 16 vCPUs (AMD EPYC), summing to 12 min.", "HSE06 single point (40 atoms, 9 k-points, spin-polarised): 58 s on 16 vCPUs (AMD EPYC).", "HSE06 DFPT permittivity and Born charges with their ground state (40 atoms, 9 k-points, spin-polarised): 15 min on 32 vCPUs (AMD EPYC).", "Together these used 15 vCPU-hours."]}}